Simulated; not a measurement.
{"material": "amorphous Ta₇₃Ge₂₀Ga₇ oxide", "family": "optical oxide films and glasses", "design": {"base": "Ta", "second": "Ge", "second_percent": 20, "third": "Ga", "third_percent": 7, "fourth": null, "fourth_percent": 0}, "nominal_atomic_percent": {"Ga": 2.1, "Ge": 6.01, "O": 69.97, "Ta": 21.92}, "method": "One cell of this glass, which learned potentials quenched from the melt and DFT then relaxed. One cell's values scatter about the glass's. Springs kept the hot anions from pairing. So fast a quench leaves more disorder than a real glass has, and the composition may really crystallise or unmix. VASP then calculated the cells in r²SCAN+rVV10 at one k-point, without spin. A cell counts as relaxed if no force is over 0.15 eV/Å. A learned potential proposes how the ions follow a strain or a field, and directions in which it slides are pinned. That can leave one cell's modulus a fifth too high. The moduli are Voigt's averages, an upper bound. Neighbours are counted within 1.32 times the cation's usual distance to its three nearest anions, and their means are over the cations. The mean bond length averages each kind of bond's median. The formation energy is from the elements' crystals and molecules, whose runs had their own cutoff and k-meshes, with no correction. The electrons' responses are plain r²SCAN's. The spectrum is of independent electrons on a finer mesh, with the empty bands raised by HSE06's shift. Tauc's line is fitted where α is 30,000 to 200,000 per cm, and no gap is given where it ends well below the cells' lowest transitions. The index is at 633 nm, from ε∞ in a finite field, with that spectrum's dispersion.", "check_against_measurements": {"summary": "Against measurements on dense films and bulk glasses of oxides and oxynitrides, this method's mean error, and its root-mean-square error in a change, were: density 1% low and 5% (45 cases); Young's modulus 18% low and 21% (29 cases); index 1% high and 3% (34 cases); dielectric constant κ 3% low and 37% (76 cases); Tauc gap 13% low and 23% (31 cases, and 1 with no value). Over amorphous materials of all sorts, they were 1% high and 2% for 50 bond lengths, and 1% high and 13% for 53 coordination numbers. No formation energy or thermal conductivity was compared.", "properties": {"density": {"bar": "met", "least_change_taken_as_resolved": "12%"}, "Young's modulus": {"bar": "missed, with an error in a change of 21% (23% among films), against a bar of 11% and 64% for predicting no change", "least_change_taken_as_resolved": "26%"}, "refractive index": {"bar": "missed, with an error in a change of 4.1% among films, against a bar of 3.5% and 19% for predicting no change", "least_change_taken_as_resolved": "7%"}, "dielectric constant κ": {"bar": "missed, with an error in a change of 37% (45% among films), against a bar of 15% and 90% for predicting no change", "least_change_taken_as_resolved": "57%"}, "Tauc gap": {"bar": "missed, with an error in a change of 23%, against a bar of 9% and 39% for predicting no change", "least_change_taken_as_resolved": "26%"}, "mean bond length": {"bar": "missed, with an error in a change of 2.7% among films, against a bar of 2% and 22% for predicting no change", "least_change_taken_as_resolved": "4%"}, "mean coordination number": {"bar": "missed, with an error in a change of 13% (15% among films), against a bar of 10% and 69% for predicting no change", "least_change_taken_as_resolved": "17%"}}}, "atoms_in_the_cell": {"Ga": 2, "Ge": 6, "O": 70, "Ta": 22}, "density_g_per_cm3": 6.698, "youngs_modulus_gpa": 79.686, "mean_coordination": 5.233, "mean_bond_length_angstrom": 1.929, "formation_energy_ev_per_atom": -2.709, "bulk_modulus_gpa": 59.407, "shear_modulus_gpa": 31.214, "failures": [], "structure_from_the_learned_potential": {"cubic_cell_side_angstrom": 11.293, "positions_angstrom": {"Ga": [[1.747, 9.171, 2.882], [9.489, 4.71, 9.341]], "Ge": [[10.337, 1.434, 9.844], [0.793, 6.393, 8.92], [4.836, 1.15, 10.598], [0.292, 4.878, 3.634], [1.793, 1.175, 3.23], [1.928, 2.052, 0.148]], "O": [[0.763, 6.779, 10.768], [8.992, 7.04, 6.136], [4.731, 9.376, 4.239], [0.313, 0.81, 4.081], [7.628, 9.33, 6.675], [0.113, 2.772, 6.398], [1.629, 7.943, 8.811], [6.03, 0.439, 5.329], [5.282, 3.086, 4.792], [7.31, 4.972, 4.266], [8.462, 9.497, 0.358], [10.189, 4.608, 11.046], [7.25, 2.887, 10.818], [6.584, 7.659, 0.026], [2.27, 3.569, 10.676], [7.824, 2.524, 4.455], [4.808, 2.803, 10.001], [3.36, 7.465, 6.076], [1.694, 4.137, 4.261], [7.46, 0.431, 2.443], [1.361, 10.56, 7.576], [3.614, 7.913, 11.189], [0.559, 1.273, 10.647], [9.204, 8.989, 4.174], [7.702, 4.993, 9.287], [3.288, 3.63, 6.888], [7.438, 8.101, 2.465], [6.158, 0.58, 0.213], [6.013, 2.702, 7.252], [0.4, 5.28, 1.932], [9.033, 9.474, 9.023], [6.648, 5.473, 6.819], [3.364, 1.039, 0.242], [6.643, 2.862, 2.198], [0.347, 9.262, 4.124], [0.597, 7.707, 6.532], [2.875, 1.799, 4.471], [8.6, 3.56, 6.638], [5.977, 7.548, 5.391], [7.071, 7.673, 8.61], [8.227, 5.437, 1.85], [2.547, 10.87, 3.063], [2.522, 9.955, 5.41], [5.883, 5.183, 0.387], [9.101, 2.63, 1.706], [7.58, 0.484, 7.756], [10.166, 7.69, 1.766], [4.961, 0.351, 8.984], [2.488, 10.356, 10.089], [9.946, 2.928, 8.911], [1.286, 9.062, 1.127], [5.217, 6.662, 2.728], [9.43, 0.637, 5.755], [10.507, 5.933, 8.427], [4.65, 4.921, 9.033], [1.477, 2.18, 1.851], [3.671, 9.456, 7.916], [2.764, 7.778, 3.385], [2.675, 1.822, 8.703], [10.092, 3.997, 3.811], [10.235, 0.605, 8.269], [4.01, 5.394, 4.684], [3.975, 0.405, 6.639], [1.877, 5.094, 8.585], [4.73, 0.71, 3.147], [9.095, 0.848, 10.892], [11.127, 6.431, 4.274], [9.825, 10.792, 2.6], [10.302, 9.703, 6.255], [9.253, 6.994, 10.677]], "Ta": [[2.097, 8.622, 10.78], [6.91, 3.952, 5.792], [8.021, 8.237, 10.212], [10.502, 7.837, 5.297], [7.777, 1.569, 0.768], [8.94, 10.399, 7.427], [4.283, 7.308, 4.361], [3.407, 3.67, 5.075], [2.271, 8.756, 6.856], [4.015, 10.977, 4.683], [10.672, 6.153, 0.626], [8.395, 3.845, 2.996], [2.843, 11.19, 8.401], [6.169, 4.327, 10.098], [6.634, 6.579, 1.588], [10.358, 10.747, 4.408], [8.991, 9.078, 2.129], [5.822, 0.907, 7.232], [3.15, 3.728, 8.912], [6.374, 1.476, 3.528], [7.211, 7.367, 6.726], [9.882, 2.181, 6.929]]}}, "structure_relaxed_by_dft": {"cubic_cell_side_angstrom": 11.206, "positions_angstrom": {"Ga": [[1.652, 9.134, 2.877], [9.428, 4.715, 9.259]], "Ge": [[10.266, 1.432, 9.73], [0.763, 6.384, 8.931], [4.776, 1.104, 10.492], [0.318, 4.853, 3.635], [1.729, 1.228, 3.221], [1.914, 2.111, 0.162]], "O": [[0.703, 6.803, 10.734], [8.815, 7.115, 6.193], [4.642, 9.321, 4.09], [0.287, 0.856, 4.111], [7.417, 9.396, 6.717], [0.128, 2.78, 6.322], [1.599, 7.942, 8.749], [6.06, 0.418, 5.243], [5.28, 3.027, 4.587], [7.163, 4.928, 3.739], [8.084, 9.42, 0.406], [10.273, 4.558, 10.887], [7.266, 2.695, 10.636], [6.67, 7.179, 0.264], [2.296, 3.634, 10.638], [7.826, 2.534, 4.296], [4.826, 2.768, 9.912], [3.233, 7.392, 6.03], [1.747, 4.202, 4.3], [7.428, 0.2, 2.414], [1.341, 10.513, 7.475], [3.562, 7.897, 11.165], [0.557, 1.324, 10.567], [9.025, 9.035, 4.19], [7.633, 4.98, 9.282], [3.396, 3.618, 6.883], [7.436, 7.847, 2.641], [6.072, 0.425, 0.177], [6.056, 2.724, 6.988], [0.456, 5.349, 1.969], [8.875, 9.335, 9.03], [6.609, 5.484, 6.54], [3.346, 1.087, 0.295], [6.74, 2.638, 2.03], [0.28, 9.175, 4.156], [0.531, 7.647, 6.496], [2.863, 1.795, 4.447], [8.55, 3.64, 6.413], [5.836, 7.619, 5.376], [6.791, 7.63, 8.63], [8.689, 5.34, 1.755], [2.476, 10.835, 3.013], [2.469, 9.902, 5.33], [6.023, 4.825, 0.725], [9.176, 2.413, 1.518], [7.578, 0.608, 7.781], [10.038, 7.805, 1.713], [4.937, 0.353, 8.865], [2.47, 10.329, 9.996], [9.779, 2.902, 8.805], [1.202, 9.113, 1.121], [5.072, 6.606, 2.721], [9.285, 0.69, 5.691], [10.456, 5.872, 8.285], [4.677, 4.974, 9.162], [1.441, 2.274, 1.864], [3.649, 9.404, 7.823], [2.616, 7.687, 3.359], [2.678, 1.855, 8.685], [10.164, 3.755, 3.718], [10.212, 0.598, 8.156], [4.11, 5.368, 4.738], [3.976, 0.429, 6.54], [1.919, 5.144, 8.536], [4.695, 0.715, 3.048], [9.06, 0.654, 10.699], [10.826, 6.293, 4.322], [9.832, 10.716, 2.551], [10.162, 9.664, 6.267], [9.207, 6.948, 10.533]], "Ta": [[2.04, 8.588, 10.731], [6.867, 3.979, 5.525], [7.794, 8.057, 10.246], [10.347, 7.808, 5.287], [7.723, 1.338, 0.669], [8.854, 10.339, 7.503], [4.17, 7.311, 4.327], [3.443, 3.666, 5.055], [2.192, 8.72, 6.832], [3.929, 10.918, 4.61], [10.467, 6.083, 0.711], [8.541, 3.642, 2.773], [2.829, 11.155, 8.32], [6.176, 4.26, 10.189], [6.694, 6.24, 1.984], [10.225, 10.705, 4.412], [8.798, 9.095, 2.148], [5.837, 0.925, 7.124], [3.183, 3.788, 8.886], [6.365, 1.363, 3.453], [7.035, 7.454, 6.74], [9.78, 2.229, 6.831]]}}, "run_times": ["melt and quench on the learned potential PET-MAD-S 1.6 (with VASP's single points, to correct its pressure), 6 runs (100 atoms): 6,638 to 13,135 s each on 4 vCPUs (AMD EPYC).", "r²SCAN+rVV10 relaxation in VASP, 6 runs (100 atoms): 957 to 4,287 s each on 16 vCPUs (AMD EPYC, Intel Xeon).", "r²SCAN response to a field in VASP, 4 runs (100 atoms): 2,995 to 4,108 s each on 16 vCPUs (AMD EPYC).", "r²SCAN+rVV10 force constants in VASP, 4 runs (100 atoms): 1,320 to 1,857 s each on 16 vCPUs (AMD EPYC, Intel Xeon).", "r²SCAN+rVV10 elastic constants in VASP, 6 runs (100 atoms): 2,215 to 3,425 s each on 16 vCPUs (AMD EPYC).", "HSE06 levels in VASP, 4 runs (100 atoms): 255 to 386 s each on 16 vCPUs (AMD EPYC, Intel Xeon).", "r²SCAN optical spectrum in VASP, 4 runs (100 atoms): 781 to 1,255 s each on 16 vCPUs (AMD EPYC, Intel Xeon).", "r²SCAN response to a field in VASP (again, by damped steps, as the Born charges had missed their sum rule) (100 atoms): 5,802 s on 16 vCPUs (AMD EPYC)."]}